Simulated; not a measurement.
{"formula": "MnGe6Se8", "space_group": "R-3", "property": "one free layer's structure and bands, and the energy to peel it off the crystal", "method": {"name": "r²SCAN+rVV10, with HSE06 for the gap that is marked so", "program": "dft", "known_error": "Layers with moments or a Hubbard U are all but untested against measurement, and in our tests of r²SCAN+rVV10 on others its exfoliation energies lay within the wide scatter of measurements for three crystals and 35% under the one measurement for a fourth, the gaps of 11 monolayers were on average a fifth narrower than tunnelling spectra give on a substrate (which itself narrows them), and the ionisation energies of three dichalcogenides were within 0.15 eV of the usual values on a substrate, so that with the narrow gaps their affinities came out 0.4 to 0.6 eV too large, while wide-gap BN's ionisation energy was 1.5 eV too small. Those tests were all without HSE06."}, "notes": ["Here k is in the reciprocal vectors of the layer's cell.", "The layer's values leave out spin–orbit coupling.", "The free layer keeps the order of spins that it has within the crystal, and no other was tried.", "The layer was relaxed with about 14 Å of vacuum between its images, keeping its symmetry, and wasn't tested for distortions or unstable vibrations. Its cell is converged to about 0.3% by its stress, with any steps made between relaxations in fixed cells.", "The space group and the ground state are the bulk crystal's, as are the sizes of the errors in the later notes, though their warnings about the method hold for the layer too.", "The remaining notes are on the crystal's structure and ground state.", "r²SCAN+rVV10 can choose the wrong magnetic order, or give one to a crystal that really has none."], "caution": "Some of these results are doubtful; see the notes after them.", "values": {"exfoliation_energy_meV_per_Å2": 18.9, "exfoliation_energy_meV_per_atom": 90, "layer_band_gap_eV": 0.8, "layer_gap_is_direct": null, "layer_least_direct_gap_within_one_spin_eV": 0.8, "layer_least_direct_gap_at": "a point near k = (0.03, 0.27)", "layer_band_gap_hse06_eV": 0.95, "layer_ionisation_energy_eV": 5.59, "layer_electron_affinity_eV": 4.79, "layer_magnetic_order": "ferromagnetic", "layer_net_moment_μB_per_formula_unit": 3.0, "layer_thickness_between_outermost_nuclei_Å": 2.82, "layer_strain_when_freed_percent": -0.4, "layer_spacing_in_the_crystal_Å": 5.18, "shortest_contact_between_layers_Å": 3.55}, "structure": {"free_layer": {"layer_group_in_its_standard_setting": "p-3", "cell": {"a": 9.042, "b": 9.042, "gamma": 120.0}, "columns": ["element", "x", "y", "height_Å", "moment_within_its_sphere_μB"], "atoms": [["Mn", 0.0, 0.0, 0.0, 3.31], ["Ge", 0.0895, 0.4241, -0.477, 0.01], ["Ge", 0.3345, 0.9105, -0.477, 0.01], ["Ge", 0.5759, 0.6655, -0.477, 0.01], ["Ge", 0.4241, 0.3345, 0.477, 0.01], ["Ge", 0.6655, 0.0895, 0.477, 0.01], ["Ge", 0.9105, 0.5759, 0.477, 0.01], ["Se", 0.0296, 0.784, -1.409, -0.07], ["Se", 0.216, 0.2456, -1.409, -0.07], ["Se", 0.7544, 0.9704, -1.409, -0.07], ["Se", 0.6667, 0.3333, -0.787, 0.0], ["Se", 0.3333, 0.6667, 0.787, 0.0], ["Se", 0.2456, 0.0296, 1.409, -0.07], ["Se", 0.784, 0.7544, 1.409, -0.07], ["Se", 0.9704, 0.216, 1.409, -0.07]], "relaxed_in": "r²SCAN+rVV10"}, "bulk_crystal": {"cell": {"a": 9.077, "c": 15.545}, "sites": [["Mn", "3a", 0, 0, 0], ["Ge", "18f", 0.0018, 0.2446, 0.366], ["Se", "6c", 0, 0, 0.2862], ["Se", "18f", 0.03, 0.7823, 0.0904]], "relaxed_in": "r²SCAN+rVV10", "starting_structure": "a calculated one from the Alexandria database"}}, "ground_state": {"method": "r²SCAN+rVV10", "program": "dft", "energy_above_hull_meV_per_atom": 110, "magnetic_order": "ferromagnetic"}, "notes_on_the_results": {"notes": ["The layer's gap comes out indirect, with its valence top at a point 0.6 of the way from Γ to M and its conduction bottom at M, but by under 0.1 eV, too little for the method to settle.", "In HSE06, by the DFT code, at the same positions and without spin–orbit coupling, the layer's gap is 0.95 eV. The crystal's gap in HSE06 is 0.10 eV.", "The shortest contact between the crystal's layers is Ge–Se, which may be partly a chemical bond, unlike those in the van der Waals crystals of our tests.", "The remaining notes are on the crystal's structure and ground state.", "Calculated moments can open a gap as narrow as this crystal's in one that is really a metal, as r²SCAN's do in TaSe₂, though a real gap may also be wider."]}, "run_times": {"this_property": ["r²SCAN+rVV10 single point, 11 runs (15 atoms, spin-polarised): from 10 s (16 k-points, cell with vacuum) to 31 s (112 k-points) on 16 vCPUs (AMD EPYC), summing to 4.1 min.", "r²SCAN+rVV10 relaxation in a fixed cell, 3 runs (15 atoms, 16 k-points, spin-polarised, cell with vacuum, 5 steps): 18 to 29 s each on 16 vCPUs, summing to 67 s.", "r²SCAN+rVV10 single point with band energies, 3 runs (15 atoms, 16 k-points, spin-polarised, cell with vacuum): from 48 s (bands at 37 k-points) to 82 s (bands at 81 k-points) on 16 vCPUs (AMD EPYC), summing to 3.0 min.", "HSE06 single point with band energies, 2 runs (15 atoms, 9 k-points, bands at 6 k-points, spin-polarised, cell with vacuum): 90 s to 1.7 min each on 32 vCPUs (AMD EPYC).", "HSE06 single point with band energies, 4 runs (15 atoms, 3×3×3 k-mesh, spin-polarised): from 72 s (bands at 3 k-points) to 1.7 min (bands at 4 k-points) on 16 vCPUs (AMD EPYC), summing to 5.6 min.", "PBEsol+U single point, 12 runs (15 atoms, spin-polarised): from 5 s to 16 s (both of those: 9 k-points) on 4 vCPUs (AMD EPYC), summing to 2.4 min.", "PBEsol+U search for the lowest filling of the orbitals, 2 runs (15 atoms, spin-polarised, light settings): 12 s (4 k-points, cell with vacuum) and 12 s (9 k-points) on 4 vCPUs (AMD EPYC).", "Together these used 5.6 vCPU-hours."]}}